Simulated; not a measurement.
{"formula": "YMgAu4Ga2", "space_group": "R-3m", "property": "plasma frequency and Fermi velocity", "method": {"name": "r²SCAN", "program": "The DFT code and BoltzTraP2 26.3.1", "known_error": "In our tests on 28 metals, its plasma frequencies missed the measured ones by 13% in the median and were mostly too high, most of all in the magnets Fe and FeSn, at 1.7 and 2.6 times the measured."}, "notes": ["BoltzTraP2 interpolated the bands from 1008 irreducible k-points. The sums over the Fermi surface are at 300 K, without spin–orbit coupling. The plasma frequency is Drude's, unscreened. All electrons are taken to have one mean free path λ, which isn't calculated. Correlations that make electrons heavier are left out."], "values": {"plasma_frequency_eV": 5.94, "rms_fermi_velocity_1e5_m_per_s": 8.57, "resistivity_times_mean_free_path_1e-16_ohm_m2": 12.6, "lowest_plasma_frequency_eV": 4.84, "highest_plasma_frequency_eV": 6.42, "resistivity_times_mean_free_path_along_best_axis_1e-16_ohm_m2": 11.2, "resistivity_times_mean_free_path_along_worst_axis_1e-16_ohm_m2": 17.0}, "structure": {"cell": {"a": 4.493, "c": 25.615}, "sites": [["Y", "3a", 0, 0, 0], ["Mg", "3b", 0, 0, 0.5], ["Au", "6c", 0, 0, 0.1323], ["Au", "6c", 0, 0, 0.3931], ["Ga", "6c", 0, 0, 0.247]], "relaxed_in": "r²SCAN", "starting_structure": "a calculated one from the Alexandria database"}, "ground_state": {"method": "r²SCAN", "program": "dft", "energy_above_hull_meV_per_atom": 55, "magnetic_order": "none"}, "notes_on_the_results": {"notes": ["The plasma frequency is 6.42 eV in the ab plane and 4.84 along c, with a root mean square of 5.94. On their own k-mesh, these sums have 0.34 states per eV and atom at the Fermi level.", "The resistivity times λ is 11.2 × 10⁻¹⁶ Ω m² in the ab plane and 17.0 along c, with a harmonic mean of 12.6."]}, "run_times": {"this_property": ["r²SCAN single point with band energies (8 atoms, 392 k-points, bands at 66 k-points): 18 s on 4 vCPUs (AMD EPYC).", "r²SCAN single point with band energies, 6 runs (8 atoms, 392 k-points): from 5 s (bands at 144 k-points) to 19 s (bands at 1,008 k-points) on 16 vCPUs (AMD EPYC), summing to 87 s.", "BoltzTraP2, band interpolation and Boltzmann transport, 4 runs (8 atoms, 6 bands): from 9 s (144 irreducible k-points) to 14 s (1,008 irreducible k-points) on 4 vCPUs (AMD EPYC), summing to 48 s.", "Together these used 28 vCPU-minutes."]}}